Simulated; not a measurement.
{"step": "MoCl5* + Al* → MoCl4* + AlCl*", "covered_by": "Al*, 6 in the cell, or 5.4 a nm²", "face": "Mo(321)", "about": "Part of a network of reactions for the thermal atomic layer deposition of Mo on itself. The slab was cut from the crystal at rev-vdW-DF2's lattice (a = 3.149 Å), and is 8.2 Å thick, with its lowest 45% of atoms held. It has narrow (110) terraces, between close-packed steps. In rev-vdW-DF2's tests of this slab with Cl, CO and an adatom, a finer k-mesh than the energies' moved an energy of adsorption by up to 0.02 eV (0.9%), a wider cell (where the site was the same) by 0.010 eV (0.5%), and more held layers by 0.007 eV (0.4%), where the percentages are of those energies' mean size.", "method": "Plane-wave PAW DFT in our DFT code. rev-vdW-DF2 made the structures and vibrations, from starts that learned potentials proposed, and r²SCAN+rVV10, optB88-vdW and RPBE are single points on those structures. optB88-vdW is close kin to rev-vdW-DF2, so their agreement shows little. RPBE has no dispersion, so it binds large fragments too weakly, to the slab and to each other. A star marks what is adsorbed. Energies are electronic, with no zero-point energy unless they say so. PET-MAD ran with D3 dispersion. The slab is Mo66, with its lowest 30 atoms held, in a cell of 1.11 nm² by 27.5 Å, with a dipole correction. Its k-mesh is 2×2 shifted for structures and 3×3 for energies, which are extrapolated from a Gaussian smearing of 0.2 eV. Each energy had a search for lower electronic states. rev-vdW-DF2's also tested for a magnet, and the other methods have spin only where it found one. In a bond or a structure the slab's atoms are marked (s) and the layer's (l), and z is from the slab's highest atom under the layer alone. Atoms count as bonded within 1.22 times the sum of their covalent radii plus 0.1 Å, and hollows of different stacking aren't told apart. Wavenumbers are with the slab held still, so by the reduced mass the stretch of a bond to one of its atoms is too low, by up to about half where that atom is much the lighter. The layer is held still too, so the stretch of a heavy atom's bond to one of its light atoms can be several times too low. The layer serves as the surface. Its atoms stay near their places in the lowest arrangement found in which all touch the slab, and none of the slab's moves by over about 1.8 Å. Each energy is taken against that layer alone. Whatever the equation names is added to the whole layer. Whether such a layer would form, or last at a process's temperature, isn't tested here. Each reactant and product is at its lowest found, in a cell of its own with the whole layer.", "the_layer_alone_in_rev-vdW-DF2": {"copies_by_their_bonds": {"Al to 6 Mo": 6}, "contacts_of_bonding_length_between_copies": {"Al–Al": 6}}, "search": "The learned potential PET-MAD began 18 scans and 40 guesses with the bonds half made, and refined the lowest. DFT tried 2 of its lowest paths, and a lower one may exist. Moves between sites are taken to be faster than the step.", "known_errors": ["Against 15 barriers of small molecules on Ru, Rh, Ir and NiAl, derived from measurements (three are those of functionals that match molecular beams, one of them RPBE), the mean absolute error was 0.41 eV (46% of the mean size) in rev-vdW-DF2, 0.50 (55%) in r²SCAN+rVV10, 0.35 (39%) in optB88-vdW and 0.16 (18%) in RPBE. On average rev-vdW-DF2 put the 7 from the gas 0.56 eV (77%) too low, the 5 splittings on the surface 0.29 eV (31%) too low and the 3 recombinations 0.28 eV (22%) too high. In rev-vdW-DF2, 29 differences between them of over 0.2 eV (0.87 on average) were 58% off, and 86% had the right sign. So rev-vdW-DF2 missed our pass mark (0.2 eV and 25%, with differences under 50% off and 85% right in sign). RPBE met it. Trends between faces are barely tested. No measured case had a halogen, a precursor or a large ligand, or was on Mo or a silicide.", "In all 26 whole reactions that were checked against tabulated enthalpies (of metal halides, carbonyls and RuO₄), all four methods put the way from the gaseous precursor to the film too far uphill, by a mean 1.6 to 1.9 eV a molecule (47% to 57% of the mean size). Their spread doesn't show this error, and how it's shared among the steps is unknown.", "That check is of clean faces. Among spectators only two values were checked, water's binding among O on Ru and CO's barrier to burning among O on Rh (with 0.44 of a layer, against the measured 0.5), and the mean absolute error was 0.18 eV (20% of the mean size) in rev-vdW-DF2, 0.33 (37%) in r²SCAN+rVV10, 0.18 (21%) in optB88-vdW and 0.27 (30%) in RPBE. These are too few for a pass.", "A lower arrangement may exist. A fragment that is no step's reactant has seldom had such a start.", "Of 161 random states and tops on covered faces, a search twice as long from another seed found one lower by over 0.1 eV for 29 (18%), by 1.12 eV at most, and only a higher one for 25. It found one for 1 of the 2 that had none.", "In 14 random cases with no spin in the narrower cells, VASP's r²SCAN+rVV10 gave the saddles' heights over their two ends within 0.008 eV of this program's on average (1.0% of their mean size), and 0.04 eV at worst."], "outcome": "The top is a saddle that was converged on DFT's forces, with a negative curvature along its mode. DFT relaxations from its two sides gave the structures before and after it. Those could stop at 0.05 eV/Å, so either may be a shelf and no true minimum.", "top_above_the_reactants_eV": {"covered": {"rev-vdW-DF2": 0.22, "r²SCAN+rVV10": 0.21, "optB88-vdW": 0.16, "RPBE": -0.03, "range": "0.25 eV, 161% of their mean size (0.06 eV without RPBE)"}, "clean": {"rev-vdW-DF2": 0.84, "r²SCAN+rVV10": 0.96, "optB88-vdW": 0.77, "RPBE": 0.64}}, "rise_of_the_top_from_the_clean_face_eV": {"rev-vdW-DF2": 2.11, "r²SCAN+rVV10": 2.42, "optB88-vdW": 2.04, "RPBE": 1.85, "range": "0.57 eV, 27% of their mean size (0.38 eV without RPBE)", "signs": "agree"}, "rates": {"about": "By transition-state theory, at kT/h over the highest in free energy of the top and the two sides, with no tunnelling, diffusion or count of equivalent paths. Where two fragments meet, a constant is per site, and is to be multiplied by both coverages. The adsorbate's atoms vibrate harmonically on a rigid slab, with imaginary modes and those under 50 cm⁻¹ raised to that, which understates the entropy of what is loosely bound. They leave out the layer's own vibrations and the entropy of its arrangements. The products apart have no energy here, so no rise to them is counted.", "°C": [200, 300, 400], "forward": {"rev-vdW-DF2_zero_point_change_to_the_top_eV": -0.02, "rev-vdW-DF2_prefactor_over_the_top_at_300_°C_per_s": "9.7e+12", "log10_rate_constant_per_s": {"rev-vdW-DF2": [10.8, 11.2, 11.5], "r²SCAN+rVV10": [10.9, 11.3, 11.6], "optB88-vdW": [11.4, 11.7, 11.9], "RPBE": [13.0, 13.1, 13.1], "range": [2.2, 1.9, 1.6], "range_without_RPBE": [0.6, 0.5, 0.4]}}}, "in_rev-vdW-DF2": {"apart": {"MoCl5*": "Mo to 1 Al and 4 Mo; Cl to 1 Mo; Cl to 1 Al; Cl to 2 Mo; Cl to 2 Al", "Al*": "Al to 1 Al and 4 Mo", "MoCl4*": "Mo to 2 Al and 3 Mo; Cl to 1 Al (×2); Cl to 1 Mo (×2)"}, "along_the_path": {"before": {"eV_against_the_top_on_the_structures_mesh": -0.18, "parting_Mo1–Cl2_Å": 2.6, "forming_Cl2–Al7_Å": 3.44, "bonded": "Mo to 2 Al and 2 Mo; Cl to 1 Al; Cl to 2 Mo; Cl to 1 Mo; Cl to 2 Al; Al to 1 Al and 4 Mo"}, "top": {"eV_against_the_top_on_the_structures_mesh": 0.0, "parting_Mo1–Cl2_Å": 3.26, "forming_Cl2–Al7_Å": 2.4, "bonded": "Mo to 2 Al and 2 Mo; Cl to 1 Al (×2); Cl to 2 Mo; Cl to 1 Mo; Al to 2 Al and 4 Mo"}, "after": {"eV_against_the_top_on_the_structures_mesh": -1.06, "parting_Mo1–Cl2_Å": 4.85, "forming_Cl2–Al7_Å": 2.12, "bonded": "Mo to 2 Al and 2 Mo; Cl to 2 Mo; Cl to 1 Mo; Cl to 2 Al; Cl to 1 Al; Al to 1 Al and 4 Mo"}}, "at_the_top": {"bonds_to_the_slab_Å": {"Mo1–Al(l)": [2.53, 3.29], "Mo1–Mo(s)": [2.7, 2.94], "Cl2–Al(l)": [2.47], "Cl3–Mo(s)": [2.51, 2.77], "Cl4–Mo(s)": [2.46], "Cl5–Al(l)": [2.36], "Al7–Mo(s)": [2.6, 2.64, 2.9, 3.06], "Al7–Al(l)": [2.82, 3.07]}, "own_bonds_Å": {"Mo1–Cl3": 2.57, "Mo1–Cl4": 2.37, "Mo1–Cl5": 2.66, "Mo1–Cl6": 2.34, "Cl2–Al7": 2.4}, "bader_charge_e": -1.78, "bader_charges_e": {"Mo1": 0.6, "Cl2": -0.83, "Cl3": -0.58, "Cl4": -0.53, "Cl5": -0.73, "Cl6": -0.53, "Al7": 0.81}, "work_function_eV": {"the_layer_alone": 4.58, "with_it": 5.46}, "wavenumbers_cm-1": "44i 43 57 65 75 87 98 117 124 140 148 162 169 187 219 222 226 244 304 325 351", "structure_Å": "Mo1 0.00 0.00 2.47; Cl2 0.80 3.10 3.10; Cl3 -2.48 0.65 2.29; Cl4 0.07 -2.37 2.35; Cl5 2.56 -0.38 3.08; Cl6 -0.27 0.16 4.79; Al7 2.63 3.38 1.57; Mo(s) -1.28 0.28 0.11; Mo(s) 0.64 -1.60 0.09; Al(l) -0.34 2.89 0.92; Al(l) 1.55 0.93 0.69; Mo(s) -3.27 2.15 0.10; Al(l) 3.54 -0.92 1.01; Mo(s) 1.64 3.45 -0.84; Mo(s) 3.70 1.59 -0.67; Mo(s) 4.71 4.00 0.06; Mo(s) 2.69 5.85 0.05"}}, "notes": ["The equation's Al* is a further atom on the whole layer, which is often bound more weakly than the layer's own, and its coverage isn't the layer's. Handing the same piece to the layer's own atoms is another step, the plain splitting."], "doubts": ["Some of these results are doubtful; see the notes after them."], "notes_on_the_results": {"doubts": ["On PET-MAD 81 of 112 starts of MoCl5* broke up, so it may split as it lands. Its state is only the lowest that stayed whole.", "In rev-vdW-DF2 2 of 6 starts of MoCl5* on the clean face didn't stay as they were. The lowest of those became MoCl* + 4 Cl*, 2.03 eV below the given state, which may be short-lived.", "On PET-MAD 99 of 112 starts of MoCl5* on the clean face broke up, so it may split as it lands. Its state is only the lowest that stayed whole.", "On PET-MAD 49 of 112 starts of MoCl4* broke up, so it may split as it lands. Its state is only the lowest that stayed whole.", "In rev-vdW-DF2 1 of 5 starts of MoCl4* on the clean face didn't stay as they were. The lowest of those became MoCl2* + 2 Cl*, 1.58 eV below the given state, which may be short-lived.", "On PET-MAD 82 of 112 starts of MoCl4* on the clean face broke up, so it may split as it lands. Its state is only the lowest that stayed whole."]}, "run_times": ["a search for a fragment's layers with the learned potential PET-MAD (90 atoms): 1,869 s on 16 vCPUs (AMD EPYC).", "anneals by molecular dynamics, and relaxations with a learned potential, and not DFT (72 atoms): 137 s on one shared H100.", "relaxations with a learned potential, and not DFT (72 atoms): 1 s on one shared H100.", "rev-vdW-DF2 relaxation of a slab in our DFT code, 3 runs (72 atoms): 50 to 82 s each on 16 vCPUs (AMD EPYC).", "rev-vdW-DF2 single point on a slab in our DFT code, with a search for lower electronic states, 4 runs (72 to 79 atoms): 32 to 669 s each on 16 vCPUs (AMD EPYC, Intel Xeon).", "a search for a fragment's poses with the learned potential PET-MAD (78 atoms): 762 s on 16 vCPUs (Intel Xeon).", "a search for a step's saddles with the learned potential PET-MAD (79 atoms): 1,986 s on 16 vCPUs (Intel Xeon).", "rev-vdW-DF2 search for a saddle and its ends in our DFT code, with the learned potential PET-MAD choosing the steps (79 atoms): 1,702 s on 16 vCPUs (Intel Xeon).", "r²SCAN+rVV10 single point on a slab in our DFT code, with a search for lower electronic states, 2 runs (72 to 79 atoms): 295 to 373 s each on 16 vCPUs (Intel Xeon).", "optB88-vdW single point on a slab in our DFT code, with a search for lower electronic states, 2 runs (72 to 79 atoms): 50 to 116 s each on 16 vCPUs (AMD EPYC, Intel Xeon).", "RPBE single point on a slab in our DFT code, with a search for lower electronic states, 2 runs (72 to 79 atoms): 46 to 62 s each on 16 vCPUs (AMD EPYC).", "rev-vdW-DF2 force constants of an adsorbate by finite differences in our DFT code, 2 runs (79 atoms): 388 to 1,226 s each on 16 vCPUs (Intel Xeon)."]}